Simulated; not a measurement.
{"formula": "Ti2O2F3", "space_group": "Cc", "property": "orbital make-up of the electronic states", "method": {"name": "r²SCAN+U (U = 1.4 eV on Ti), with Löwdin's projections of the states", "program": "our DFT code", "known_error": "In our tests on eleven compounds of Cr to Ni, VASP's U, which acts on other orbitals than our DFT code's, gave the d states 1 to 9 points more of the valence edge, in one made the lowest empty state another band's, and moved the d states' centre up by up to 0.4 eV and the anion's p down by up to 0.6 in the five where those were compared, while another choice of orbitals often changes a share by 10 to 60% of itself."}, "notes": ["Our DFT code projects the states on free atoms' orbitals, made orthogonal by Löwdin's method, and our own script averages over energy, so counts and shares are approximate.", "A shell's centre is the mean energy of the middle 80% of its filled states, over all its element's atoms, and its marks are the means around their 10% and 90% points. Its count includes its share of the bonds, so a formally empty shell has one too.", "What a shell has below the lowest energy that is counted, as in the 2s bands of N, O and F, is left out, so its count can be short.", "Energies are from the valence-band top, and states are counted down to −12 eV. A shell may have gaps between its marks, so its centre is a mean and needn't be a level. Weight in a distant band can pull a mark far out, and the centre too.", "The U lowers the filled states of the shell that it acts on and raises the empty ones, so these figures depend on its size.", "The shares of the highest filled and the lowest empty state are means over any states that are degenerate with them. Those within 0.3 eV can differ, since a flatter band nearby can outweigh that state.", "The rest of the states lies in shells that aren't named, such as most elements' outer s, or in no orbital, as between the atoms. Most metals' empty p shells aren't projected on, so their neighbours' counts and shares take in part of that weight.", "The remaining notes are on the crystal's structure and ground state.", "In our tests on five chlorides and bromides, the gap in r²SCAN with a U was up to 1.5 eV too narrow. We have tested no fluoride, whose gap may be several eV too narrow.", "r²SCAN+U can choose the wrong magnetic order, or give one to a crystal that really has none.", "A U can give moments to a compound with one d electron that really has none, as it does the metal SrVO₃, and VO₂, whose ions really pair.", "With a U, an order of the d orbitals can distort a crystal far more than it really does."], "caution": "The crystal's structure or ground state is in some doubt; see the notes after the results.", "structure": {"cell": {"a": 12.618, "b": 4.791, "c": 5.479, "beta": 103.46}, "sites": [["Ti", "4a", 0, 0.2353, 0], ["Ti", "4a", 0.1934, 0.2601, 0.4136], ["O", "4a", 0.0426, 0.0611, 0.3215], ["O", "4a", 0.1334, 0.4304, 0.0664], ["F", "4a", 0.2403, 0.0659, 0.7466], ["F", "4a", 0.3487, 0.3889, 0.4541], ["F", "4a", 0.447, 0.0558, 0.188]], "relaxed_in": "r²SCAN+U (U = 1.4 eV on Ti)", "starting_structure": "a guess, made by putting other elements into another crystal's structure, and relaxing or resizing it with learned potentials"}, "values": {"filled_shells": {"Ti 3d": {"electrons_per_atom": 1.9, "centre_eV": -4.81, "lower_mark_eV": -7.3, "upper_mark_eV": -0.1}, "O 2p": {"electrons_per_atom": 4.9, "centre_eV": -4.8, "lower_mark_eV": -6.7, "upper_mark_eV": -3.3}, "F 2p": {"electrons_per_atom": 5.6, "centre_eV": -5.95, "lower_mark_eV": -7.4, "upper_mark_eV": -4.4}}, "shares_within_0.3_eV_of_the_valence_band_top_percent": {"Ti 3d": 87, "F 2p": 6, "O 2p": 5, "the rest": 2}, "shares_within_0.3_eV_of_the_conduction_band_bottom_percent": {"Ti 3d": 94, "F 2p": 3, "O 2p": 3, "the rest": 1}, "shares_of_the_highest_filled_state_percent": {"Ti 3d": 85, "F 2p": 7, "O 2p": 7, "the rest": 1}, "shares_of_the_lowest_empty_state_percent": {"Ti 3d": 98, "O 2p": 1, "F 2p": 1}, "other_spins_edge_below_the_valence_band_top_eV": 2.65, "other_spins_edge_above_the_conduction_band_bottom_eV": 0.09, "top_and_bottom_have_opposite_spins": false}, "ground_state": {"method": "r²SCAN+U", "program": "our DFT code", "energy_above_hull_meV_per_atom": 15, "magnetic_order": "ferromagnetic", "kind_of_order_is_decided_in_this_method": false}, "notes_on_the_results": {"notes": ["The remaining notes are on the crystal's structure and ground state.", "The crystal's relaxation began in space group P-1 with 14 atoms in the primitive cell, and didn't keep that symmetry.", "The magnetic order is undecided, since the lowest states are too close to rank with confidence.", "The electrons with a U may settle in several states, and this is the lowest that a search found in this cell."]}, "run_times": {"this_property": ["Our DFT code, r²SCAN+U single point with density of states (14 atoms, 294 k-points, 1,859-point k-mesh for the density of states, spin-polarised): 2.7 min on 16 vCPUs (Intel Xeon)."]}}